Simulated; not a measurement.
{"formula": "Ba3AuIn2", "space_group": "C2/c", "property": "Bader charges", "method": {"name": "r²SCAN, with Bader's analysis of the density", "program": "our DFT code", "known_error": "In our tests on over 100 crystals, our DFT code's and VASP's mean charges of an element differed by 0.01 e in the median, and by about 0.3 e at most, in perchlorates, where our DFT code's match a calculation with all the electrons."}, "notes": ["A Bader charge is not an oxidation state: in a salt it's usually smaller, and in an alloy it also counts how the atoms share the space.", "Our own script averages the atoms' charges, and gives any maximum of the density on a bond between two like atoms of a non-metal or metalloid to those atoms.", "Electrons between the atoms, as in an electride, count as an atom's unless the density has a maximum there.", "The values leave out spin–orbit coupling."], "values": {"mean_charges_e": {"Ba": 1.14, "Au": -1.34, "In": -1.04}, "mean_basin_volumes_Å3": {"Ba": 34.1, "Au": 41.3, "In": 44.7}}, "structure": {"cell": {"a": 11.27, "b": 11.903, "c": 7.289, "beta": 107.71}, "sites": [["Ba", "4e", 0, 0.0967, 0.25], ["Ba", "8f", 0.1602, 0.3883, 0.067], ["Au", "4e", 0, 0.8089, 0.25], ["In", "8f", 0.1671, 0.3085, 0.5852]], "relaxed_in": "r²SCAN", "starting_structure": "a calculated one from the Alexandria database"}, "ground_state": {"method": "r²SCAN", "program": "our DFT code", "energy_above_hull_meV_per_atom": 59, "magnetic_order": "none"}, "run_times": {"this_property": ["Our DFT code, r²SCAN single point with Bader charges (12 atoms, 200 k-points): 22 s on 16 vCPUs (AMD EPYC)."]}}